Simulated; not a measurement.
{"formula": "NiRhPtAl", "space_group": "I-4m2", "property": "plasma frequency and Fermi velocity", "method": {"name": "r²SCAN", "program": "The DFT code and BoltzTraP2 26.3.1", "known_error": "In our tests on 28 metals, its plasma frequencies missed the measured ones by 13% in the median and were mostly too high, most of all in the magnets Fe and FeSn, at 1.7 and 2.6 times the measured."}, "notes": ["BoltzTraP2 interpolated the bands from 330 irreducible k-points. The sums over the Fermi surface are at 300 K, without spin–orbit coupling. The plasma frequency is Drude's, unscreened. All electrons are taken to have one mean free path λ, which isn't calculated. Correlations that make electrons heavier are left out.", "These are the figures of the magnetic order that is given, and can change much with that order.", "The remaining notes are on the crystal's structure and ground state.", "r²SCAN can give a metal moments that are too large, or that the real one lacks, and can choose the wrong order."], "structure": {"cell": {"a": 3.965, "c": 6.749}, "sites": [["Ni", "2a", 0, 0, 0], ["Rh", "2c", 0, 0.5, 0.25], ["Pt", "2d", 0, 0.5, 0.75], ["Al", "2b", 0, 0, 0.5]], "relaxed_in": "r²SCAN", "starting_structure": "a calculated one from the Alexandria database"}, "values": {"plasma_frequency_eV": 5.23, "rms_fermi_velocity_1e5_m_per_s": 5.03, "resistivity_times_mean_free_path_1e-16_ohm_m2": 12.2, "lowest_plasma_frequency_eV": 4.66, "highest_plasma_frequency_eV": 6.2, "resistivity_times_mean_free_path_along_best_axis_1e-16_ohm_m2": 9.66, "resistivity_times_mean_free_path_along_worst_axis_1e-16_ohm_m2": 14.1, "spin_polarisation_of_current_percent": 70}, "ground_state": {"method": "r²SCAN", "program": "dft", "energy_above_hull_meV_per_atom": 27, "magnetic_order": "ferromagnetic"}, "notes_on_the_results": {"notes": ["The plasma frequency is 4.66 eV in the ab plane and 6.20 along c, with a root mean square of 5.23.", "The resistivity times λ is 14.1 × 10⁻¹⁶ Ω m² in the ab plane and 9.66 along c, with a harmonic mean of 12.2.", "The mean plasma frequency is 4.82 eV for the majority spin and 2.01 eV for the minority spin, which add in squares. In these sums the two spins have 0.14 and 0.41 states per eV and atom, with root-mean-square velocities of 9.13 and 2.25 × 10⁵ m/s. With one relaxation time, the current's spin polarisation is 70%, in favour of the majority spin.", "The remaining notes are on the crystal's structure and ground state.", "The crystal's relaxation began in space group F-43m with 4 atoms in the primitive cell, and didn't keep that symmetry."]}, "run_times": {"this_property": ["r²SCAN single point with band energies, 3 runs (4 atoms, 4,000 k-points, spin-polarised): from 17 s (bands at 330 k-points) to 19 s (bands at 163 k-points) on 16 vCPUs, summing to 54 s.", "BoltzTraP2, band interpolation and Boltzmann transport, 2 runs (4 atoms, 9 bands): 12 s (163 irreducible k-points) and 12 s (330 irreducible k-points) on 4 vCPUs (AMD EPYC).", "Together these used 16 vCPU-minutes."]}}